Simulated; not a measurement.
{"formula": "Y3Zn4Ge4", "space_group": "Immm", "property": "plasma frequency and Fermi velocity", "method": {"name": "r²SCAN", "program": "The DFT code and BoltzTraP2 26.3.1", "known_error": "In our tests on 28 metals, its plasma frequencies missed the measured ones by 13% in the median and were mostly too high, most of all in the magnets Fe and FeSn, at 1.7 and 2.6 times the measured."}, "notes": ["BoltzTraP2 interpolated the bands from 174 irreducible k-points. The sums over the Fermi surface are at 300 K, without spin–orbit coupling. The plasma frequency is Drude's, unscreened. All electrons are taken to have one mean free path λ, which isn't calculated. Correlations that make electrons heavier are left out."], "values": {"plasma_frequency_eV": 3.68, "rms_fermi_velocity_1e5_m_per_s": 6.28, "resistivity_times_mean_free_path_1e-16_ohm_m2": 24.1, "lowest_plasma_frequency_eV": 3.35, "highest_plasma_frequency_eV": 4.0, "resistivity_times_mean_free_path_along_best_axis_1e-16_ohm_m2": 22.6, "resistivity_times_mean_free_path_along_worst_axis_1e-16_ohm_m2": 26.4}, "structure": {"cell": {"a": 4.072, "b": 4.151, "c": 24.986}, "sites": [["Y", "2a", 0, 0, 0], ["Y", "4j", 0.5, 0, 0.3578], ["Zn", "4i", 0, 0, 0.2506], ["Zn", "4j", 0.5, 0, 0.0941], ["Ge", "4i", 0, 0, 0.4514], ["Ge", "4j", 0.5, 0, 0.1894]], "relaxed_in": "r²SCAN", "starting_structure": "a calculated one from the Open Quantum Materials Database"}, "ground_state": {"method": "r²SCAN", "program": "dft", "energy_above_hull_meV_per_atom": 47, "magnetic_order": "none"}, "notes_on_the_results": {"notes": ["The plasma frequency is 4.00 eV along c, 3.66 along b and 3.35 along a, with a root mean square of 3.68. On their own k-mesh, these sums have 0.25 states per eV and atom at the Fermi level.", "The resistivity times λ is 22.6 × 10⁻¹⁶ Ω m² along c, 23.6 along b and 26.4 along a, with a harmonic mean of 24.1."]}, "run_times": {"this_property": ["r²SCAN single point with band energies, 3 runs (11 atoms, 200 k-points): from 10 s (bands at 86 k-points) to 21 s (bands at 320 k-points) on 16 vCPUs (AMD EPYC), summing to 43 s.", "BoltzTraP2, band interpolation and Boltzmann transport, 2 runs (11 atoms, 4 bands): 4 s (86 irreducible k-points) and 4 s (174 irreducible k-points) on 4 vCPUs (AMD EPYC).", "Together these used 12 vCPU-minutes."]}}